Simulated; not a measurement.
{"formula": "Ca2BiInO6", "space_group": "P2_1/c", "property": "effective masses", "method": {"name": "r²SCAN without spin–orbit coupling or phonons, as the bare bands' conductivity masses, averaged over each edge's carriers at 300 K", "program": "The DFT code and BoltzTraP2 26.3.1", "known_error": "We have no test on bands as narrow as its holes', whose masses depend strongly on the functional, and whose real carriers often hop as small polarons, while in our tests the electrons' masses of 12 semiconductors were 8% off HSE06's."}, "notes": ["A carrier's mass is the harmonic mean over directions.", "The distance to the next band is the least at one k-point, among the states within 0.1 eV of the edge.", "Coordinates of k are in the reciprocal axes of the conventional cell.", "The remaining notes are on the crystal's structure and ground state.", "The gap of an oxide of Zn, Cd, In or tetravalent Sn in r²SCAN is often half the real one."], "values": {"electron_mass_mₑ": 0.53, "electron_masses_by_direction_mₑ": {"along b": 0.47, "at 5° from the normal to the ab plane": 0.52, "at 5° from a": 0.6}, "electron_density_of_states_mass_mₑ": 0.51, "effective_density_of_conduction_states_at_300_K_per_cm3": 9.2e+18, "conduction_bottom_at": "Γ", "distance_to_the_next_conduction_band_eV": 1.42, "hole_mass_mₑ": 3.3, "hole_masses_by_direction_mₑ": {"at 4° from the normal to the ab plane": 1.9, "along b": 4.2, "at 4° from a": 6.7}, "hole_density_of_states_mass_mₑ": 8.4, "effective_density_of_valence_states_at_300_K_per_cm3": 6.1e+20, "valence_top_at": "zone-boundary point k = (0.5, 0.5, −0.5)", "distance_to_the_next_valence_band_eV": 0.0}, "structure": {"cell": {"a": 5.609, "b": 5.832, "c": 9.799, "beta": 124.58}, "sites": [["Ca", "4e", 0.2692, 0.0585, 0.752], ["Bi", "2a", 0, 0, 0], ["In", "2d", 0.5, 0, 0.5], ["O", "4e", 0.1275, 0.0522, 0.246], ["O", "4e", 0.2544, 0.7022, 0.0651], ["O", "4e", 0.3628, 0.1935, 0.0591]], "relaxed_in": "r²SCAN", "starting_structure": "a calculated one from the Alexandria database"}, "ground_state": {"method": "r²SCAN", "program": "dft", "energy_above_hull_meV_per_atom": 0, "magnetic_order": "none"}, "notes_on_the_results": {"notes": ["The valence band comes within 0.02 eV of its top at Γ too.", "Two bands meet at the valence top."]}, "run_times": {"this_property": ["r²SCAN single point with band energies, 5 runs (20 atoms, 36 k-points): from 11 s (bands at 63 k-points) to 31 s (bands at 320 k-points) on 16 vCPUs (AMD EPYC), summing to 1.7 min.", "r²SCAN single point with band energies (20 atoms, 36 k-points, bands at 5 k-points): 21 s on 4 vCPUs (AMD EPYC).", "BoltzTraP2, band interpolation and Boltzmann transport (20 atoms, 11 bands, 582 irreducible k-points): 30 s on 4 vCPUs (AMD EPYC).", "Together these used 30 vCPU-minutes."]}}